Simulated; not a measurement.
{"formula": "BaCu(CO3)2", "space_group": "P-1", "property": "magnetic ground state among collinear orders", "method": {"name": "r²SCAN", "program": "dft", "known_error": "On insulators without a U in our tests, it told rightly whether a magnet has a net moment or is an antiferromagnet in 124 of 135, missed measured ordered moments by 0.4 μB on average, and gave an order to 9 of 22 that really have none. Its competing phases and elements may have used any of our builds. Put on one zero, their energies agreed within 0.13 meV per atom in nine of ten, but about one magnetic run in fifty ended in another state."}, "notes": ["The moments are spins alone, and a site's is that within a sphere whose radius is about 0.4 of its atom's shortest bond.", "A label such as O1 counts that element's sites, in the structure's order."], "caution": "Some of these results are doubtful; see the notes after them.", "values": {"magnetic_order": "antiferromagnetic", "kind_of_order_is_decided_in_this_method": true, "net_moment_μB_per_formula_unit": 0.0, "site_moments_μB": {"Cu": [0.68, -0.68], "O1": [0.04, -0.04], "O2": [0.05, -0.05]}, "list_of_orders": [{"order": "the ground state's order (spins opposed in all of the Cu–Cu pairs at 4.68 Å, all at 5.24 Å and none at 6.28 Å)", "energy_meV_per_magnetic_atom": -4.3}, {"order": "spins opposed in all of the Cu–Cu pairs at 4.68 Å, all at 5.24 Å and all at 6.28 Å", "energy_meV_per_magnetic_atom": -4.1}, {"order": "spins opposed in all of the Cu–Cu pairs at 4.68 Å, none at 5.24 Å and all at 6.28 Å", "energy_meV_per_magnetic_atom": -3.8}, {"order": "spins opposed in none of the Cu–Cu pairs at 4.68 Å, none at 5.24 Å and all at 6.28 Å", "energy_meV_per_magnetic_atom": -0.2}, {"order": "parallel spins", "energy_meV_per_magnetic_atom": 0}]}, "structure": {"cell": {"a": 4.684, "b": 5.237, "c": 6.278, "alpha": 73.63, "beta": 69.98, "gamma": 67.86}, "sites": [["Ba", "1a", 0, 0, 0], ["Cu", "1h", 0.5, 0.5, 0.5], ["C", "2i", 0.1693, 0.3441, 0.2709], ["O", "2i", 0.1197, 0.5882, 0.7519], ["O", "2i", 0.2436, 0.5428, 0.3023], ["O", "2i", 0.3626, 0.1037, 0.247]], "relaxed_in": "r²SCAN", "starting_structure": "a calculated one from the Alexandria database"}, "ground_state": {"method": "r²SCAN", "program": "dft", "energy_above_hull_meV_per_atom": 17}, "notes_on_the_results": {"notes": ["By their coarse meshes of k-points, the list's energies can be several meV off.", "The crystal's relaxation began in space group R-3 with 10 atoms in the primitive cell, and didn't keep that symmetry.", "Spins are opposed in all of the Cu–Cu pairs at 4.68 Å and in all at 5.24 Å. The spins form alternating (110) layers, 3.8 Å apart.", "This is the lowest state found from 16 collinear starts. The list's distances and energies, per Cu, are from rougher runs with fewer k-points, on one structure close to the final one. With the two compared states relaxed and with the full k-points, this state lies 4.3 meV per Cu below parallel spins. The list leaves out further states, from +0.2 up.", "Parallel spins gain 413 meV per Cu by a distortion that changes the crystal's symmetry, to which an opposed order led, and the comparison allows for that.", "Without a U, the gap in r²SCAN of a compound with moments on an open d shell can be several times too narrow."]}}